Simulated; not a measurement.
{"formula": "K2HgSnI6", "space_group": "R3", "property": "orbital make-up of the electronic states", "method": {"name": "r²SCAN+rVV10, with Löwdin's projections of the states", "program": "our DFT code", "known_error": "In our tests on 61 crystals, our DFT code and VASP agreed within 0.05 eV on a centre and 1 point on a share nine times in ten, but another choice of orbitals often changes a share by 10 to 60% of itself, and typically moves a centre by 0.1 eV, or by 0.3 for an early metal's d and 0.7 for a metal's p."}, "notes": ["Our DFT code projects the states on free atoms' orbitals, made orthogonal by Löwdin's method, and our own script averages over energy, so counts and shares are approximate.", "A shell's centre is the mean energy of the middle 80% of its filled states, over all its element's atoms, and its marks are the means around their 10% and 90% points. Its count includes its share of the bonds, so a formally empty shell has one too.", "Energies are from the valence-band top, and states are counted down to −17 eV. A shell may have gaps between its marks, so its centre is a mean and needn't be a level. Weight in a distant band can pull a mark far out, and the centre too.", "The shares of the highest filled and the lowest empty state are means over any states that are degenerate with them. Those within 0.3 eV can differ, since a flatter band nearby can outweigh that state.", "These states are calculated without spin–orbit coupling, which would split Hg 5d, I 5p and Sn 5p.", "The remaining notes are on the crystal's structure and ground state.", "The gap of a halide in r²SCAN+rVV10 is typically 25 to 35% too narrow, by our tests."], "caution": "Some of these results are doubtful; see the notes after them.", "values": {"filled_shells": {"K 3p": {"electrons_per_atom": 6.0, "centre_eV": -13.36, "lower_mark_eV": -13.4, "upper_mark_eV": -13.2}, "Hg 5d": {"electrons_per_atom": 10.0, "centre_eV": -6.81, "lower_mark_eV": -7.0, "upper_mark_eV": -6.2}, "Sn 5s": {"electrons_per_atom": 1.9, "centre_eV": -5.12, "lower_mark_eV": -8.1, "upper_mark_eV": -0.1}, "Sn 5p": {"electrons_per_atom": 1.7, "centre_eV": null, "lower_mark_eV": null, "upper_mark_eV": -1.2}, "I 5p": {"electrons_per_atom": 5.5, "centre_eV": -1.75, "lower_mark_eV": -3.4, "upper_mark_eV": -0.9}}, "shares_within_0.3_eV_of_the_valence_band_top_percent": {"I 5p": 71, "Sn 5s": 21, "Sn 5p": 5, "the rest": 2}, "shares_within_0.3_eV_of_the_conduction_band_bottom_percent": {"I 5p": 42, "Sn 5p": 5, "Sn 5s": 1, "Hg 5d": 1, "the rest": 50}, "shares_of_the_highest_filled_state_percent": {"I 5p": 71, "Sn 5s": 22, "Sn 5p": 5, "the rest": 2}, "shares_of_the_lowest_empty_state_percent": {"I 5p": 38, "Sn 5p": 9, "Sn 5s": 2, "Hg 5d": 1, "the rest": 50}}, "structure": {"cell": {"a": 8.357, "c": 22.091}, "sites": [["K", "3a", 0, 0, 0], ["K", "3a", 0, 0, 0.4794], ["Hg", "3a", 0, 0, 0.231], ["Sn", "3a", 0, 0, 0.7712], ["I", "9b", 0.016, 0.3864, 0.5494], ["I", "9b", 0.0654, 0.7328, 0.3711]], "relaxed_in": "r²SCAN+rVV10", "starting_structure": "a calculated one from the Alexandria database"}, "ground_state": {"method": "r²SCAN+rVV10", "program": "our DFT code", "energy_above_hull_meV_per_atom": 53, "magnetic_order": "none"}, "notes_on_the_results": {"notes": ["Part of Sn 5p lies far down, among the s bands, which pull its lower mark down to −11.1 eV, and can pull its centre too, which comes out at −3.30 eV, so neither is given as a value.", "The highest energy at which K 3p holds most of the states is −13.29 eV, and the next band begins 0.60 eV above that.", "The rest of the states lies in shells that aren't named, such as most elements' outer s, or in no orbital, as between the atoms. At the conduction-band bottom it is so large that the named shells are a poor description. Most metals' empty p shells aren't projected on, so their neighbours' counts and shares take in part of that weight.", "The remaining notes are on the crystal's structure and ground state.", "The crystal's relaxation moved far from the starting structure."]}, "run_times": {"this_property": ["Our DFT code, r²SCAN+rVV10 single point with density of states (10 atoms, 4×4×4 k-mesh, 8×8×8 k-mesh for the density of states): 66 s on 16 vCPUs (Intel Xeon)."]}}